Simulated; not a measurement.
{"defect": "a dangling bond on Si, backed by three Si (a centre of the Pb family)", "passivant": "H", "place": "0.9 Å into the Si from interface 1, Si(001) under Si₂N₂O", "stack": "Si₂N₂O on Si(001)", "series": ["one dangling bond's passivants (at H119, a dangling bond on Si, backed by three Si (a centre of the Pb family)) in a stack of Si₂N₂O on Si(001), by the passivant", "H on the dangling bonds in a stack of Si₂N₂O on Si(001)"], "model": "The clean cell has 244 atoms and is 11.5 × 11.5 Å in the plane. It repeats 18 Å of Si and 10 Å of amorphous Si₂N₂O, with no vacuum. In the plane the Si has r²SCAN's lattice constant (a = 5.444 Å). The film is one small, fully bonded network of about 2.9 g/cm³, which stands in for the glass. The channel's atoms with one, two and three bonds to O or N number 2, 6 and 1 at interface 1, and 2, 6 and 1 at interface 2. The cell is one of 48 networks that were annealed by switching bonds under a model of springs, with eight H atoms on chosen sorts of site. The learned potential PET-MAD relaxed the lowest, and r²SCAN chose among eight for a low energy, a clean gap, a small field in the channel and a usual density. The first choice broke bonds as it aged, and this is a later one. The cell was aged until 47 anneals and pushes with PET-MAD proposed nothing that r²SCAN put 0.01 eV lower. r²SCAN then relaxed its atoms and its period. A real interface has many local structures, and this is only one.", "method": "Plane-wave PAW DFT in our DFT code, with waves that fade out about a cutoff of 510 eV and end at 561, the one k-point (¼, ¼, ¼) and 0.01 eV of Gaussian smearing. The meta-GGA r²SCAN and the screened hybrid HSE06 each relaxed all the atoms, at a fixed lattice. The learned potential PET-MAD, which knows no charge, relaxed 10 starts of the bare defect and 12 with the passivant, and proposed their forms. Rough neutral single points, and then the relaxed states' orbitals, suggested which charges could be stable with the Fermi level between about -1.5 and 2.7 eV on HSE06's scale below. No charge past ±4 was tried, nor past ±2 in a cell that differs from the clean one only by an O atom or an added H. r²SCAN relaxed the likeliest forms, and any that were built by rule, with the charge +1, 0 or −1 when bare and 0 with the passivant. In each charge that the passivated one held, it also relaxed any new form among the lowest two that another learned potential found from those forms and 32 or more distortions. HSE06 relaxed the lowest of them, and further starts. Each charge's lowest state was then solved again with a free spin and a search for lower electronic states. A charge counts only if it stays at the defect, and its periodic images are removed by this study's own solution of Komsa and Pasquarello's model for layered dielectrics. The single points are only of the charges that HSE06 holds. So small a cell can't show a shallow level. A layer's band edges are calculated apart, in the same functional on a k-mesh, and lined up by the potential at its inner atoms. They are the bulk material's, and lack a thin layer's confinement, though a monolayer's are those of the lone sheet. A crystal's have r²SCAN's shift from spin–orbit coupling, which nothing else has, and a glass's lie in the tails of its bands. No energy has vibrations or temperature.", "known_errors": "Against 10 measured activation energies of H₂'s reaction with dangling bonds and of the H's loss, with zero-point terms, HSE06 was 0.35 eV off on average (16% of their size). That missed our marks, but beat predicting no change between like cases. The others' mean misses were: HISS 0.36 eV (17%), r²SCAN 0.39 eV (18%). At the Si and Ge of a channel, its barriers counted from H₂ in the gas were on average 0.33 eV too low (21%), and its energies to free an H atom 0.48 eV too high (18%). Some of the measured barriers count from H₂ dissolved in the oxide, which could move that first error by 0.1 eV (6%) either way. Those are all in Si, SiGe, SiC or SiO₂, and no other material's, passivant's or step's energy was checked. r²SCAN's anharmonic X–H stretches were on average 2.6% from 12 measured ones, some of them on free surfaces. That failed our check, as it did no better between like cases than predicting no change. Against 10 measured levels of dangling bonds at Si and SiC under SiO₂, HSE06 was 0.58 eV off on average (28% of the gap). That failed our check, as it did no better between like cases than predicting no change. On Si its +1/0 levels were on average 0.31 eV too low (28%), and its 0/−1 levels 0.13 eV too high (12%). On SiC those of a C adatom over a second-layer C, which may not be the measured centre, were 2.01 eV too high (62%). Against 46 measured levels of main-group defects in bulk crystals, placed in the middle of such stacks' channels, HSE06 gave a value for 43, and was 0.13 eV off on average (7% of the gap). That missed our marks, but beat predicting no change between like cases. Against 24 measured levels of transition metals placed likewise, HSE06 was 0.18 eV off on average (13% of the gap). That passed our check. Against 9 measured levels in insulators, which are less surely assigned, HSE06 gave a value for 7, and was 0.54 eV off on average (8% of the insulator's calculated gap), mostly too low. That missed our marks, but beat predicting no change between like cases. Against 36 measured valence offsets at insulators, HSE06 was 0.73 eV off on average (36% of their size), mostly too low. That missed our marks, but beat predicting no change between like cases. HSE06's isotropic hyperfine couplings were a median of 22% from 9 measured ones. That missed our marks, but beat predicting no change between like cases. A 4×4 k-mesh moved r²SCAN's formation energies of seven defects by up to 0.03 eV (about 1%) in a stack on Si that is 12 Å wide, and a Si vacancy's by 0.18 eV (about 5%) in one of 11 Å. The search for forms had one round unless the method says two, and it can miss a lower one, above all in a glass. After one round, a harder search put some charge over 0.1 eV lower in r²SCAN in 18 of 70 random defects, by 0.55 eV on average (19% of those formation energies) and up to 1.3. After two, a third round did so in 8 of 50 others, by 0.47 eV on average (23% of those formation energies) and up to 1.0. A state with fewer than two unpaired electrons had our DFT code's light search for lower electronic states, and its standard one lowered none of 180 such states. In 139 defects, VASP's r²SCAN levels on the same structures differed by 0.02 eV on average (0.8% of the first layer's HSE06 gap). In 73 cases drawn at random, a wider search from another seed found a passivated form over 0.1 eV lower in r²SCAN for 21, by up to 3.44 eV (74% of its binding energy). In 69 cases, VASP's r²SCAN binding energy on the same structures differed by 0.03 eV on average (0.5%).", "notes": ["The passivated site is the clean stack's own, which was built round this H.", "In each charge the search preferred forms in which the passivant stays as a cap on that atom. One with other bonds can be lower.", "The lone interstitial: In HSE06's charge +1 it brings the new bonds Si55–H245 and Si67–H245. In HSE06's charge −1 it brings the new bond Si58–H245.", "With the passivant: No other charge was run, as no form had an orbital at the defect that could take one in that range. This cell can't show a shallow level."], "conventions": "Edges, levels and orbitals count from each functional's own valence edge of Si, where that layer comes nearest to the bare defect, though a lone interstitial inside that layer counts from the edge at its own place. A built-in field makes that edge vary with depth, which moves any energy that changes the charge. A binding energy is what it takes to remove the passivant, and a reaction energy is negative where passivation gives energy off. An energy at an edge or at mid-gap has the Fermi level there in Si, and each defect in its lowest held charge. Atoms keep their numbers in the clean stack, added ones follow those, and z runs across the layers. Each near atom is at its periodic image nearest the defect, so a bond may cross the cell's edge. An IAO charge is an atom's charge in our DFT code's intrinsic atomic orbitals.", "band_edges_eV": {"HSE06": {"Si": {"valence": 0.0, "conduction": 1.13}, "amorphous Si₂N₂O": {"valence": -1.5, "conduction": 3.51}}, "HISS": {"Si": {"valence": 0.0, "conduction": 1.41}, "amorphous Si₂N₂O": {"valence": -1.79, "conduction": 4.09}}, "TASK": {"Si": {"valence": 0.0, "conduction": 1.0}, "amorphous Si₂N₂O": {"valence": -1.39, "conduction": 3.91}}, "r²SCAN": {"Si": {"valence": 0.0, "conduction": 0.76}, "amorphous Si₂N₂O": {"valence": -1.14, "conduction": 2.93}}, "G₀W₀ from HSE06, in the bulk crystal, on HSE06's scale, with no like correction to the defect's levels": {"known_error": "G₀W₀'s edges aren't shown to be better than the hybrids'. It has no vertex terms or vibrations, its gap of Si is 1.41 eV, or 26% over the 1.12 measured at room temperature, and a start from r²SCAN made seven crystals' gaps 6 to 15% narrower.", "Si": {"valence": -0.55, "conduction": 0.86}}}, "binding_energy_eV": {"against a free H atom": {"with both in charge 0": {"HSE06": 3.23, "HISS": 3.31, "r²SCAN": 3.24}, "at the valence edge": {"HSE06": 3.1, "HISS": 3.12, "r²SCAN": 3.24}, "at mid-gap": {"HSE06": 3.23, "HISS": 3.31, "r²SCAN": 3.24}, "at the conduction edge": {"HSE06": 3.21, "HISS": 3.3, "r²SCAN": 3.24}}, "against interstitial H, as found at one place 8.4 Å into the Si": {"at the valence edge, where HSE06 gives that the charge +1": {"HSE06": 1.65, "r²SCAN": 1.93}, "at mid-gap, where HSE06 gives that the charge +1": {"HSE06": 2.34, "r²SCAN": 2.31}, "at the conduction edge, where HSE06 gives that the charge −1": {"HSE06": 2.3, "r²SCAN": 2.37}}}, "reaction_energy_at_mid-gap_eV": {"exchanging atoms with H₂ molecules": {"HSE06": -0.97, "HISS": -1.05, "r²SCAN": -0.91}}, "effect on the gap of Si": {"bare, it has a deep level in the gap; with the passivant, it is neutral across the gap": ["HSE06", "HISS"], "bare, it is neutral across the gap; with the passivant, it is neutral across the gap": ["r²SCAN"]}, "lowest_held_charges_as_the_Fermi_level_rises_through_that_gap": {"bare": {"HSE06": ["+1", "0", "−1"], "HISS": ["+1", "0", "−1"], "TASK": ["0", "−1"], "r²SCAN": ["0"]}, "passivated": {"HSE06": ["0"], "HISS": ["0"], "r²SCAN": ["0"]}}, "charge_transition_levels_eV": {"bare": {"+1/0": {"HSE06": 0.13, "HISS": 0.19, "TASK": -0.1, "r²SCAN": -0.09}, "0/−1": {"HSE06": 1.1, "HISS": 1.4, "TASK": 0.98, "r²SCAN": 0.86}}, "passivated": "No deep level was found."}, "agreement_of_the_functionals": {"spread_of_the_binding_energy_at_mid-gap": "0.08 eV, or 2% of HSE06's binding energy", "all_give_the_reaction_with_the_elements_one_sign": true, "all_give_one_effect_on_the_gap": false}, "bare_at_mid-gap_in_HSE06": [{"charge": "0", "net_spin_moment_mu_B": 1, "atoms": [{"atom": "Si115", "bonds_angstrom": {"Si100": 2.343, "Si106": 2.411, "Si118": 2.439}, "bond_angles_degrees": [103.2, 111.0, 120.8], "iao_charge": -0.06, "iao_charge_in_the_clean_stack": 0.1}], "largest_move_of_a_host_atom_angstrom": {"within 5 Å": 0.09, "beyond": 0.03}, "hirshfeld_spins": {"Si115": 0.55}, "hyperfine_couplings_MHz": [{"atom": "Si115", "isotope": "Si-29", "isotropic": -267.2, "principal_values": [-408.2, -197.5, -195.8]}, {"atom": "Si116", "isotope": "Si-29", "isotropic": -53.7, "principal_values": [-65.4, -48.3, -47.5]}, {"atom": "Si92", "isotope": "Si-29", "isotropic": -43.7, "principal_values": [-52.2, -40.2, -38.8]}, {"atom": "Si118", "isotope": "Si-29", "isotropic": 21.0, "principal_values": [14.1, 23.5, 25.5]}], "localised_orbitals": [{"eV": -0.04, "spin": "up", "filling": 1.0, "share_on_the_near_atoms": 0.67, "largest_shares": {"Si115": 0.33, "Si116": 0.06, "Si118": 0.05}}, {"eV": 1.51, "spin": "down", "filling": 0.0, "share_on_the_near_atoms": 0.41, "largest_shares": {"Si115": 0.21}}], "included_correction_for_periodic_images_eV": 0.0}], "passivated_in_HSE06": [{"charge": "0", "net_spin_moment_mu_B": 0, "atoms": [{"atom": "Si115", "bonds_angstrom": {"H119": 1.476, "Si100": 2.346, "Si106": 2.438, "Si118": 2.447}, "bond_angles_degrees": [99.5, 103.0, 109.3, 111.7, 112.9, 118.6], "iao_charge": 0.1, "iao_charge_in_the_clean_stack": 0.1}, {"atom": "H119", "bonds_angstrom": {"Si115": 1.476}, "iao_charge": -0.1, "iao_charge_in_the_clean_stack": -0.1}], "distances_across_the_defect_angstrom": {"Si115–H119": 1.48}, "largest_move_of_a_host_atom_angstrom": {"within 5 Å": 0.0, "beyond": 0.0}, "included_correction_for_periodic_images_eV": 0.0, "near_atoms_angstrom": {"Si115": [-0.16, 0.54, -0.48], "H119": [0.16, -0.54, 0.48], "Si100": [1.66, 0.3, -1.94], "Si118": [-0.12, 2.7, 0.67], "Si106": [-2.07, 0.0, -1.89], "N136": [-1.65, -0.88, 2.17], "O236": [-0.6, -2.89, 0.21], "Si190": [-1.04, -2.44, 1.69], "O237": [3.16, -0.4, 0.69], "Si109": [3.46, 0.75, -0.47], "Si184": [-3.25, -0.64, 1.71], "N137": [-3.58, 0.79, 0.83], "O239": [0.23, -2.72, 2.65], "N138": [1.13, 3.15, 1.85], "N173": [-1.62, 3.27, 1.3], "O224": [0.16, -0.4, 3.99], "Si189": [3.39, -1.69, 1.63], "N161": [2.47, -1.4, 3.14], "Si196": [0.96, -1.83, 3.8]}}], "hydrogen's_vibrations_in_r²SCAN": {"charge": "0", "stretches_with_only_that_bond's_atoms_moving_per_cm": [{"bond": "Si115–H119", "length_angstrom": 1.479, "with_H": {"harmonic": 2234, "anharmonic_fundamental": 2163}, "with_D": {"harmonic": 1608, "anharmonic_fundamental": 1571}}], "harmonic_modes_of_its_H_with_all_other_atoms_held_per_cm": [619, 688, 2202], "their_zero_point_energy_eV": {"H": 0.217, "D": 0.154}}, "run_times": ["r²SCAN relaxation in our DFT code, 24 runs (243 to 245 atoms): 43 to 671 s each on 16 vCPUs (AMD EPYC, Intel Xeon, Intel Xeon 6975P-C).", "search of the defect's forms with the learned potential PET-MAD, 4 runs (243 to 245 atoms): 223 to 442 s each on 16 vCPUs (Intel Xeon).", "r²SCAN single point with a search for lower states in our DFT code, 5 runs (243 to 244 atoms): 87 to 298 s each on 16 vCPUs (AMD EPYC, Intel Xeon).", "r²SCAN rough single points on the proposed forms in our DFT code, 6 runs (243 to 245 atoms): 18 to 182 s each on 16 vCPUs (AMD EPYC, Intel Xeon).", "HSE06 relaxation in our DFT code, 5 runs (243 to 244 atoms): 241 to 721 s each on 16 vCPUs (AMD EPYC, Intel Xeon).", "HSE06 single point with a search for lower states in our DFT code, 5 runs (243 to 244 atoms): 364 to 1,259 s each on 32 vCPUs (AMD EPYC, Intel Xeon).", "HISS single point with a search for lower states in our DFT code, 3 runs (243 atoms): 41 to 49 s each on one H200.", "HISS single point with a search for lower states in our DFT code (244 atoms): 365 s on 32 vCPUs (AMD EPYC).", "TASK single point with a search for lower states in our DFT code, 4 runs (243 to 244 atoms): 88 to 251 s each on 16 vCPUs (AMD EPYC, Intel Xeon).", "relaxations with a learned potential, and not DFT, 7 runs (244 to 245 atoms): 5 to 9 s each on one shared H100.", "HISS single point with a search for lower states in our DFT code (244 atoms): 46 s on one H100.", "r²SCAN displacements of hydrogen in our DFT code (244 atoms): 483 s on 16 vCPUs (Intel Xeon 6975P-C).", "r²SCAN relaxation in our DFT code, 13 runs (245 atoms): 11 to 26 s each on one H100.", "r²SCAN single point with a search for lower states in our DFT code, 3 runs (245 atoms): 11 to 16 s each on one H100.", "HSE06 relaxation in our DFT code, 4 runs (245 atoms): 15 to 31 s each on one H100.", "HSE06 single point with a search for lower states in our DFT code, 3 runs (245 atoms): 37 to 44 s each on one H100."]}